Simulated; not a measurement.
{"formula": "KZnBP2O8", "space_group": "C2/c", "property": "elastic stiffness", "method": {"name": "r²SCAN, from the stresses under strains of about 1% with the atoms relaxed, at 0 K", "program": "dft", "known_error": "In our tests of r²SCAN on semiconductors and insulators without moments, the bulk modulus was typically 6% from the measured one (167 crystals), and the shear modulus 4%, mostly too high (57)."}, "notes": ["The constants are the independent ones, in Voigt's notation, with x along a and y in the plane of a and b.", "The first three moduli are a polycrystal's, as Hill's means of Reuss's and Voigt's bounds, and they give the sound speeds and the Debye temperature. The hydrostatic bulk modulus is a single crystal's, in the limit of zero pressure. The minimum conductivity is Cahill's estimate of what vibrations alone would carry in the same solid fully disordered, at high temperature, and isn't the crystal's.", "An elastically stable crystal can still have unstable vibrations.", "The remaining notes are on the crystal's structure and ground state.", "The gap in r²SCAN is typically 20 to 30% too narrow, by our tests."], "values": {"bulk_modulus_GPa": 41.7, "shear_modulus_GPa": 22.7, "young_modulus_GPa": 57.7, "poisson_ratio": 0.27, "elastically_stable": true, "elastic_constants_GPa": {"C11": 60.5, "C12": -0.9, "C13": 25.8, "C22": 114, "C23": 46.9, "C33": 86.2, "C44": 28.6, "C55": 21.6, "C66": 13.3, "C15": 4.4, "C25": -11.5, "C35": 1.5, "C46": 3.0}, "density_g_per_cm3": 2.99, "hydrostatic_bulk_modulus_GPa": 38.4, "bulk_modulus_bounds_GPa": [38.4, 44.9], "shear_modulus_bounds_GPa": [20.2, 25.3], "universal_anisotropy_index": 1.4, "bulk_over_shear_modulus": 1.83, "young_moduli_along_x_y_z_GPa": [50.1, 78.4, 54.6], "linear_compressibilities_along_x_y_z_per_TPa": [15.4, 7.88, 2.68], "longitudinal_sound_speed_km_per_s": 4.91, "transverse_sound_speed_km_per_s": 2.76, "mean_sound_speed_km_per_s": 3.07, "debye_temperature_K": 388, "minimum_lattice_thermal_conductivity_W_per_m_K": 1.0}, "measured": ["Measured on KZnBP2O8 (monoclinic): density 2.991 g/cm³ (single crystal, calculated from X-ray cell)."], "structure": {"cell": {"a": 12.571, "b": 12.775, "c": 8.442, "beta": 91.24}, "sites": [["K", "4e", 0, 0.0332, 0.25], ["K", "4e", 0, 0.4035, 0.25], ["Zn", "8f", 0.1251, 0.1885, 0.5627], ["B", "8f", 0.1841, 0.3903, 0.9256], ["P", "8f", 0.1298, 0.1802, 0.9394], ["P", "8f", 0.1913, 0.418, 0.5918], ["O", "8f", 0.0194, 0.135, 0.9631], ["O", "8f", 0.1246, 0.2987, 0.9819], ["O", "8f", 0.1356, 0.332, 0.4957], ["O", "8f", 0.1483, 0.4752, 0.0294], ["O", "8f", 0.1501, 0.4171, 0.7637], ["O", "8f", 0.1737, 0.1618, 0.7766], ["O", "8f", 0.1886, 0.0902, 0.4151], ["O", "8f", 0.2015, 0.1257, 0.0677]], "relaxed_in": "r²SCAN", "starting_structure": "a measured one from the Crystallography Open Database"}, "ground_state": {"method": "r²SCAN", "program": "dft", "energy_above_hull_meV_per_atom": 0, "magnetic_order": "none"}, "run_times": {"this_property": ["r²SCAN relaxation in a fixed cell for the elastic constants, 9 runs (52 atoms, 30 k-points): from 43 s (6 steps) to 95 s (7 steps) on 16 vCPUs (Intel Xeon), summing to 10 min."]}}